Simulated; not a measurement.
{"formula": "WMoSe4", "space_group": "P-6m2", "property": "orbital make-up of the electronic states", "method": {"name": "r²SCAN+rVV10, with Löwdin's projections of the states", "program": "our DFT code", "known_error": "In our tests on 61 crystals, our DFT code and VASP agreed within 0.05 eV on a centre and 1 point on a share nine times in ten, but another choice of orbitals often changes a share by 10 to 60% of itself, and typically moves a centre by 0.1 eV, or by 0.3 for an early metal's d and 0.7 for a metal's p."}, "notes": ["Our DFT code projects the states on free atoms' orbitals, made orthogonal by Löwdin's method, and our own script averages over energy, so counts and shares are approximate.", "A shell's centre is the mean energy of the middle 80% of its filled states, over all its element's atoms, and its marks are the means around their 10% and 90% points. Its count includes its share of the bonds, so a formally empty shell has one too.", "Energies are from the valence-band top, and states are counted down to −17 eV. A shell may have gaps between its marks, so its centre is a mean and needn't be a level. Weight in a distant band can pull a mark far out, and the centre too.", "The shares of the highest filled and the lowest empty state are means over any states that are degenerate with them. Those within 0.3 eV can differ, since a flatter band nearby can outweigh that state.", "The rest of the states lies in shells that aren't named, such as most elements' outer s, or in no orbital, as between the atoms. Most metals' empty p shells aren't projected on, so their neighbours' counts and shares take in part of that weight.", "These states are calculated without spin–orbit coupling, which would split Se 4p and W 5d."], "caution": "The crystal's structure or ground state is in some doubt; see the notes after the results.", "values": {"filled_shells": {"W 5d": {"electrons_per_atom": 5.0, "centre_eV": -3.16, "lower_mark_eV": null, "upper_mark_eV": -0.8}, "Mo 4d": {"electrons_per_atom": 5.2, "centre_eV": -3.11, "lower_mark_eV": null, "upper_mark_eV": -1.0}, "Se 4p": {"electrons_per_atom": 4.2, "centre_eV": -3.67, "lower_mark_eV": -6.0, "upper_mark_eV": -1.5}}, "shares_within_0.3_eV_of_the_valence_band_top_percent": {"W 5d": 46, "Se 4p": 30, "Mo 4d": 17, "the rest": 7}, "shares_within_0.3_eV_of_the_conduction_band_bottom_percent": {"Mo 4d": 55, "Se 4p": 29, "W 5d": 10, "the rest": 6}, "shares_of_the_highest_filled_state_percent": {"W 5d": 39, "Se 4p": 27, "Mo 4d": 26, "the rest": 7}, "shares_of_the_lowest_empty_state_percent": {"Mo 4d": 40, "Se 4p": 35, "W 5d": 17, "the rest": 7}}, "structure": {"cell": {"a": 3.305, "c": 13.125}, "sites": [["W", "1a", 0, 0, 0], ["Mo", "1d", "1/3", "2/3", 0.5], ["Se", "2h", "1/3", "2/3", 0.1267], ["Se", "2i", "2/3", "1/3", 0.3737]], "relaxed_in": "r²SCAN+rVV10", "starting_structure": "a calculated one from the Open Quantum Materials Database"}, "ground_state": {"method": "r²SCAN+rVV10", "program": "our DFT code", "energy_above_hull_meV_per_atom": 3, "magnetic_order": "none"}, "notes_on_the_results": {"notes": ["Part of W 5d lies far down, among the s bands, which pull its lower mark down to −8.2 eV, so that isn't given as a value.", "Part of Mo 4d lies far down, among the s bands, which pull its lower mark down to −7.6 eV, so that isn't given as a value.", "The remaining notes are on the crystal's structure and ground state.", "The crystal's relaxation began in space group Amm2 with 6 atoms in the primitive cell, and ended within 0.03 Å of the higher symmetry of space group P-6m2.", "At its size, the gap in r²SCAN+rVV10 is typically 20 to 40% too narrow, by our tests, and can be under half the real one."]}, "run_times": {"this_property": ["Our DFT code, r²SCAN+rVV10 single point with density of states (6 atoms, 243 k-points, 1,805-point k-mesh for the density of states): 21 s on 16 vCPUs (AMD EPYC)."]}}